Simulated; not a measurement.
{"formula": "RhInGa", "space_group": "P-62m", "property": "electric field gradients and quadrupole couplings", "method": {"name": "r²SCAN", "program": "dft", "known_error": "In our tests on 74 crystals, 83 quadrupole couplings of various elements lay typically 10% from the measured ones, and within 25% four times in five, though small ones can be far off."}, "notes": ["The gradients are for atoms at rest. Vzz is the tensor's principal value of largest size. A coupling is the size of eQVzz/h, for the isotope's tabulated quadrupole moment Q (Stone, IAEA, INDC(NDS)-0833, 2021). A site's number counts its element's sites in the structure's order.", "Spin–orbit coupling is left out, which can move the gradients at and beside In. In our tests it moved some heavy elements' by next to nothing, and Bi's in Bi₂Se₃ by over half."], "caution": "Some of these results are doubtful; see the notes after them.", "structure": {"cell": {"a": 7.055, "c": 3.533}, "sites": [["Rh", "1a", 0, 0, 0], ["Rh", "2d", "1/3", "2/3", 0.5], ["In", "3f", 0.3925, 0, 0], ["Ga", "3g", 0.735, 0, 0.5]], "relaxed_in": "r²SCAN", "starting_structure": "a calculated one from the Alexandria database"}, "values": {"sites": {"Rh1": {"Vzz_1e21_V_per_m2": 7.68, "asymmetry": 0.0}, "Rh2": {"Vzz_1e21_V_per_m2": 0.43, "asymmetry": 0.0}, "In": {"Vzz_1e21_V_per_m2": 3.81, "asymmetry": 0.95, "isotope": "115In", "quadrupole_coupling_size_MHz": 71.1, "highest_NQR_line_MHz": 10.9}, "Ga": {"Vzz_1e21_V_per_m2": -5.09, "asymmetry": 0.09, "Vzz_axis": "at right angles to c", "isotope": "69Ga", "quadrupole_coupling_size_MHz": 21.1, "highest_NQR_line_MHz": 10.5}}}, "ground_state": {"method": "r²SCAN", "program": "dft", "energy_above_hull_meV_per_atom": 96, "magnetic_order": "none"}, "notes_on_the_results": {"notes": ["Among the atoms of Ga, Vzz lies along 3 different directions.", "By Löwdin's projections, Ga's p orbital along the axis of Vzz holds 0.75 electrons, and the two across it 0.64 each on average. These counts move charge from anions to cations, so they compare only between sites with like neighbours, and to about 0.03 electron. In our tests an imbalance of under 0.2 electron followed the gradient poorly.", "At Rh1, Rh2 and In, a coarser mesh of k-points may change the gradient by up to a quarter, or by 0.04 × 10²¹ V/m² where it is small.", "Where the asymmetry is near 1, Vzz's sign and axis say little."]}, "run_times": {"this_property": ["r²SCAN single point with electric field gradients (9 atoms, 3,312 k-points): 35 s on 16 vCPUs (Intel Xeon).", "r²SCAN single point with electric field gradients (9 atoms, 1,458 k-points): 74 s on 4 vCPUs (Intel Xeon).", "r²SCAN single point (9 atoms, 686 k-points): 60 s on 4 vCPUs (Intel Xeon).", "Together these used 18 vCPU-minutes."]}}